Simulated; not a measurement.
{"formula": "ScTiCoNi", "space_group": "F-43m", "property": "optical response and colour of a metal", "method": {"name": "r²SCAN", "program": "dft", "known_error": "In our tests on 21 metals, its reflectance near 633 nm missed the measured one by 4 percentage points in the median, but by 19 to 28 in copper, TiN and AuAl₂, and in an earlier test by 38 in VN."}, "notes": ["The spectrum is that of independent particles, without local fields or spin–orbit coupling. The free electrons' damping isn't calculated, but taken as 0.1 eV. The transitions between bands are smeared by 0.1 eV, and their lifetimes, which would smooth peaks and dips, are left out.", "A reflectance is a flat surface's at normal incidence, and the colour is that of its mirror reflection in daylight. They and ε are means over polarisations. The film is free-standing and has that mean ε, and the sunlight is AM1.5G. The sphere is far smaller than the wavelength, and a value for a range is a mean over photon energy. The dip is the lowest clear local minimum from 390 to 750 nm, and its place is only rough.", "These are the figures of the magnetic order that is given, and can change much with that order. The plasma energy and colour can be far off if the moments are false.", "The lowest plasmon is taken as the first energy at which ε₁ rises through zero with an ε₂ under 2, or under 5 if that zero is sharp. The strongest peak of energy loss can lie far higher. Over 8 eV ε₁ often grazes zero, so the plasmon can be many eV wide, and another zero could have counted. Its energy hasn't been tested against measurement.", "The remaining notes are on the crystal's structure and ground state.", "r²SCAN puts the magnetic metals Cr, Fe and Co too low in energy beside many of their compounds, so one that has been made can seem unstable, most of all where that element is among its competing phases.", "r²SCAN can give a metal moments that are too large, or that the real one lacks, and can choose the wrong order."], "caution": "The crystal's structure or ground state is in some doubt; see the notes after the results.", "structure": {"cell": {"a": 6.149}, "sites": [["Sc", "4a", 0, 0, 0], ["Ti", "4b", 0.5, 0.5, 0.5], ["Co", "4c", 0.25, 0.25, 0.25], ["Ni", "4d", 0.75, 0.75, 0.75]], "relaxed_in": "r²SCAN", "starting_structure": "a calculated one from the Alexandria database"}, "values": {"unscreened_plasma_energy_of_free_electrons_eV": 3.99, "lowest_plasmon_eV": 14.51, "interband_onset_eV": null, "reflectance_percent": {"450 nm": 44, "550 nm": 47, "633 nm": 50, "650 nm": 51}, "permittivity_at_633_nm": {"ε1": 1.5, "ε2": 18}, "dip_in_reflectance": {"wavelength_nm": 490, "reflectance_percent": 42}, "interband_ε2": {"0.5 eV": 45, "0.75 eV": 25, "1 eV": 20, "1.25 eV": 20, "1.5 eV": 23, "2 eV": 17, "3 eV": 16, "5 eV": 10}, "colour_CIELAB": {"L*": 74, "a*": 3, "b*": 4, "C*": 5}, "sunlight_absorbed_by_an_opaque_piece_percent": 47, "daylight_through_a_10_nm_film_percent": 29, "absorption_of_a_small_sphere_in_water_um2_per_um3": {"400 to 700 nm": 14, "700 to 1350 nm": 6.2}, "mean_interband_ε2_from_800_to_2500_nm": 24}, "ground_state": {"method": "r²SCAN", "program": "dft", "energy_above_hull_meV_per_atom": 113, "magnetic_order": "ferromagnetic", "kind_of_order_is_decided_in_this_method": false}, "notes_on_the_results": {"notes": ["The mean ε₁ first rises through zero at 1.11 eV, but with an ε₂ of 20 that is too damped to count as a plasmon. The lowest zero that is sharp, or has little loss, is the plasmon at 14.51 eV.", "Up to 8 eV, the mean ε₂ of the transitions between bands has a local peak of 18 at 3.2 eV. It is already over 1 at 0.3 eV, the lowest energy that is looked at, so no onset is given. A clear window, in which it stays under 1 just above the plasmon, is looked for only where the plasmon lies under 5 eV.", "The absorption of a small sphere of it in water has no strong, clear peak between 0.5 and 5 eV, but rises to 52 μm² per μm³ by 5 eV. The sphere's plasmon needs ε₁ near −3.5 and a small ε₂.", "The remaining notes are on the crystal's structure and ground state.", "The magnetic order is undecided, since the lowest states are too close to rank with confidence."]}, "run_times": {"this_property": ["r²SCAN single point with independent-particle optics (4 atoms, 16×16×16 k-mesh, 70 bands, k·p interpolation between the k-points, spin-polarised): 2.0 min on 4 vCPUs (Intel Xeon)."]}}